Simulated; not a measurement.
{"formula": "Na2MgSi5O12", "space_group": "P2/c", "property": "band gap", "method": {"name": "HSE06, without phonons or spin–orbit coupling, but for the values that name the coupling", "program": "dft"}, "notes": ["Whether the gap is direct is left open, since the calculated cell is nearly 2 copies of a smaller one, whose bands it folds together."], "values": {"band_gap_eV": 7.01, "gap_type": null, "least_direct_gap_eV": null, "band_gap_with_spin_orbit_eV": 7.01}, "structure": {"cell": {"a": 5.272, "b": 8.629, "c": 9.236, "beta": 104.62}, "sites": [["Na", "2e", 0, 0.052, 0.25], ["Na", "2f", 0.5, 0.4571, 0.25], ["Mg", "2e", 0, 0.6553, 0.25], ["Si", "2f", 0.5, 0.8469, 0.25], ["Si", "4g", 0.1989, 0.3351, 0.4628], ["Si", "4g", 0.3182, 0.1515, 0.0448], ["O", "4g", 0.0854, 0.2472, 0.0924], ["O", "4g", 0.1929, 0.4942, 0.9018], ["O", "4g", 0.2606, 0.1558, 0.8621], ["O", "4g", 0.3004, 0.307, 0.6439], ["O", "4g", 0.3168, 0.0151, 0.6243], ["O", "4g", 0.3994, 0.2336, 0.3872]], "relaxed_in": "r²SCAN", "starting_structure": "a measured one from the Crystallography Open Database"}, "ground_state": {"method": "r²SCAN", "program": "dft", "energy_above_hull_meV_per_atom": 13, "band_gap_eV": 5.92, "magnetic_order": "none"}, "notes_on_the_results": {"notes": ["Spin–orbit coupling doesn't change the gap in r²SCAN on this structure, and so is taken not to change HSE06's."], "on_the_method": {"known_error": "In our tests on 19 crystals other than halides to which it gave over 6 eV, HSE06 missed the measured gap, mostly an edge of absorption, by 0.65 eV on average, and was usually too narrow."}}, "run_times": {"this_property": ["HSE06 single point with band energies (40 atoms, 16 k-points, bands at 5 k-points): 48 s on 16 vCPUs (AMD EPYC).", "r²SCAN+SOC single point with band energies (40 atoms, 24 k-points, with a search for the band edges over many further k-points): 38 s on 16 vCPUs (AMD EPYC).", "Together these used 23 vCPU-minutes.", "Of these, the runs added for a study of the band edges with spin–orbit coupling (methods run: r²SCAN+SOC) used 10 vCPU-minutes.", "A calculation may also rest on runs that weren't added for it."]}}